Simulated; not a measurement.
{"formula": "Ag2CrO2", "space_group": "P-3m1", "property": "Bader charges", "method": {"name": "r²SCAN+U (U = 1 eV on Cr), with Bader's analysis of the density", "program": "our DFT code", "known_error": "In our tests on over 100 crystals, our DFT code's and VASP's mean charges of an element differed by 0.01 e in the median, and by about 0.3 e at most, in perchlorates, where our DFT code's match a calculation with all the electrons."}, "notes": ["A Bader charge is not an oxidation state: in a salt it's usually smaller, and in an alloy it also counts how the atoms share the space.", "Our own script averages the atoms' charges, and gives any maximum of the density on a bond between two like atoms of a non-metal or metalloid to those atoms.", "Electrons between the atoms, as in an electride, count as an atom's unless the density has a maximum there.", "The remaining notes are on the crystal's structure and ground state.", "r²SCAN+U can choose the wrong magnetic order, or give one to a crystal that really has none."], "caution": "The crystal's structure or ground state is in some doubt; see the notes after the results.", "structure": {"cell": {"a": 2.952, "c": 8.665}, "sites": [["Ag", "2d", "1/3", "2/3", 0.3692], ["Cr", "1a", 0, 0, 0], ["O", "2d", "1/3", "2/3", 0.1154]], "relaxed_in": "r²SCAN+U (U = 1 eV on Cr)", "starting_structure": "a calculated one from the Materials Cloud three-dimensional crystals database, as copied in the data set Massive Atomic Diversity"}, "values": {"mean_charges_e": {"Ag": 0.25, "Cr": 1.88, "O": -1.19}, "mean_basin_volumes_Å3": {"Ag": 17.6, "Cr": 7.5, "O": 11.3}}, "ground_state": {"method": "r²SCAN+U", "program": "our DFT code", "energy_above_hull_meV_per_atom": 21, "magnetic_order": "ferromagnetic"}, "notes_on_the_results": {"notes": ["The remaining notes are on the crystal's structure and ground state.", "The crystal comes out as a metal with its U, which suits insulators: a U favours moments, and an order of charges or orbitals that would open a gap can be missed."]}, "run_times": {"this_property": ["Our DFT code, r²SCAN+U single point with Bader charges (5 atoms, 2,304 k-points, spin-polarised): 56 s on 4 vCPUs (AMD EPYC)."]}}